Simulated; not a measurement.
{"formula": "Ba2PtBiN", "space_group": "P4/mmm", "property": "relaxed structure and formation energy", "method": {"name": "r²SCAN+rVV10", "program": "dft"}, "notes": ["A learned potential took the relaxation's first steps, and DFT finished it. No distortion of lower symmetry was looked for, except any that an order of spins or orbitals brings, so the crystal may be unstable against one.", "The values with spin–orbit coupling rest on a further run, with no atom moved. All the others leave it out.", "The hull is built from a list of measured and predicted phases of these elements, in the same method. Most of those were relaxed by a learned potential and then loosely by DFT, which in a few left the potential's cell as it was.", "In our tests the cohesive energies of 22 transition metals missed by 0.4 eV per atom on average, and a compound carries its elements' errors in proportion.", "Without spin–orbit coupling, which lowers free atoms of Tl, Pb, Bi and Po, the cohesive energy is too high.", "The states at the Fermi level are averaged over about 0.1 eV.", "The formation energy is relative to bcc Ba, fcc Pt, rhombohedral Bi and N₂ molecules.", "Our list of phases has no other structure of this formula, so none was compared."], "structure": {"cell": {"a": 6.078, "c": 3.779}, "sites": [["Ba", "2e", 0, 0.5, 0.5], ["Pt", "1a", 0, 0, 0], ["Bi", "1c", 0.5, 0.5, 0], ["N", "1b", 0, 0, 0.5]], "relaxed_in": "r²SCAN+rVV10", "before_relaxation": {"source": "a calculated one from the Alexandria database", "space_group": "P4/mmm", "cell": {"a": 6.194, "c": 3.814}, "sites": [["Ba", "2e", 0, 0.5, 0.5], ["Pt", "1a", 0, 0, 0], ["Bi", "1c", 0.5, 0.5, 0], ["N", "1b", 0, 0, 0.5]]}}, "values": {"formation_energy_eV_per_atom": -0.884, "energy_above_hull_meV_per_atom": 47, "cohesive_energy_eV_per_atom": 4.47, "band_gap_eV": 0.0, "states_at_fermi_level_per_eV_per_atom": 0.26, "unenhanced_sommerfeld_coefficient_mJ_per_K2_per_mol_of_atoms": 0.61, "density_g_per_cm3": 8.24, "volume_Å3_per_atom": 27.92, "magnetic_order": "none", "formation_energy_with_spin_orbit_eV_per_atom": -0.882, "band_gap_with_spin_orbit_eV": 0.0, "states_at_fermi_level_with_spin_orbit_per_eV_per_atom": 0.29, "dimensions_of_bonding": 3, "is_polar": false, "nearest_neighbours_Å": {"Pt–N": 1.89, "Ba–N": 3.04, "Ba–Bi": 3.58}, "neighbours": {"Ba": "2 N at 3.04 Å (180° apart), 4 Pt at 3.58 Å and 4 Bi at 3.58 Å", "Pt": "2 N at 1.89 Å (180° apart) and 8 Ba at 3.58 Å", "Bi": "8 Ba at 3.58 Å", "N": "2 Pt at 1.89 Å (180° apart) and 4 Ba at 3.04 Å [NPt₂Ba₄ octahedron]"}, "shortest_distances_of_other_pairs_Å": {"Ba–Ba": 3.78, "Pt–Pt": 3.78, "Bi–Bi": 3.78}, "lowest_mixture_of_other_formulas": [{"formula": "Ba5Bi4", "space_group": "Cmce", "share_of_atoms": 0.36, "formation_energy_eV_per_atom": -1.187, "structure_is_by_analogy": true}, {"formula": "BaN2", "space_group": "C2/c", "share_of_atoms": 0.3, "formation_energy_eV_per_atom": -0.758, "structure_is_from": "the Materials Project"}, {"formula": "BaPt2", "space_group": "Fd-3m", "share_of_atoms": 0.24, "formation_energy_eV_per_atom": -0.863, "structure_is_from": "the Materials Project"}, {"formula": "BaPt2Bi2", "space_group": "P2_1/m", "share_of_atoms": 0.1, "formation_energy_eV_per_atom": -0.691, "structure_is_by_analogy": true}], "energy_above_that_mixture_meV_per_atom": 47}, "notes_on_the_results": {"notes": ["No lower state came from starting with parallel or opposed spins. The first, coarse run had moments, which died in the relaxation."], "on_the_method": {"known_error": "On compounds with a large volume per atom in our tests, it missed measured formation enthalpies by 0.06 eV per atom and volumes by 1.7% on average. Its competing phases and elements may have used any of our builds. Put on one zero, their energies agreed within 0.13 meV per atom in nine of ten, but about one magnetic run in fifty ended in another state."}}, "run_times": {"relaxation_and_ground_state": ["The learned potential PET-MAD, first guess at the structure, which DFT may not use (5 atoms): 9 s on 4 vCPUs (Intel Xeon).", "r²SCAN+rVV10 single point, 11 runs: from 8 s (5 atoms, 216 k-points, spin-polarised, light settings) to 15 s (10 atoms, 112 k-points, spin-polarised, light settings) on 4 vCPUs (AMD EPYC), summing to 2.0 min.", "r²SCAN+rVV10 relaxation, 3 runs (5 atoms, 4 steps): from 9 s (250 k-points, spin-polarised) to 12 s (576 k-points) on 16 vCPUs (AMD EPYC), summing to 33 s.", "r²SCAN+rVV10 single point with band energies (5 atoms, 350 k-points, bands at 168 k-points): 14 s on 4 vCPUs (AMD EPYC).", "r²SCAN+rVV10 single point with density of states (5 atoms, 128 k-points, 1,024-point k-mesh for the density of states): 14 s on 4 vCPUs (AMD EPYC).", "r²SCAN+rVV10+SOC single point with density of states (5 atoms, 128 k-points, 1,024-point k-mesh for the density of states): 14 s on 16 vCPUs (AMD EPYC).", "Together these used 23 vCPU-minutes."]}}